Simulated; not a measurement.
{"formula": "CrSbO4", "space_group": "I4_1md", "property": "Mössbauer parameters", "of": {"nucleus": "121Sb"}, "method": {"name": "r²SCAN", "program": "dft", "known_error": "In our tests its isomer shifts missed 16 measured ones by 0.5 mm/s on average, and its quadrupole couplings missed 83 measured ones of various elements, three of them Sb's, by 10% in the median."}, "notes": ["The parameters are for atoms at rest. Velocities are for the γ ray of 37.13 keV. They are calculated without the U, on the structure and in the magnetic order that r²SCAN+U gave. The coupling is eQVzz, for the ground level's tabulated quadrupole moment Q of −543 mb (Stone, IAEA, INDC(NDS)-0833, 2021).", "The hyperfine field rests on the calculated magnetic order, leaves out its orbital and dipolar parts, and isn't given as a value. At Sb in Pd₂MnSb it was 15% too large (Phys. Rev. C 13, OSTI 7362589).", "The isomer shift is against InSb, from the density at the nucleus by a straight line that is fitted to the measured shifts of 16 sites. In our tests that line put InSb itself at +0.47 mm/s, and not at zero. How well it ranks similar crystals hasn't been tested.", "Spin–orbit coupling is left out, which can move the gradients at and beside Sb. In our tests it moved some heavy elements' by next to nothing, and Bi's in Bi₂Se₃ by over half.", "The gradients are those of the magnetic state, whose order, uneven filling of the orbitals or slight distortion can give a site a gradient or an asymmetry that the structure's symmetry forbids.", "Where the asymmetry is near 1, the signs and Vzz's axis say little.", "The remaining notes are on the crystal's structure and ground state.", "In our tests on oxides, the gap in r²SCAN with a U missed measured ones by 0.5 eV on average, and was about as often too wide as too narrow.", "r²SCAN+U can choose the wrong magnetic order, or give one to a crystal that really has none."], "values": {"sites": {"Sb": {"isomer_shift_mm_per_s": 7.92, "quadrupole_coupling_mm_per_s": 2.72, "Vzz_1e21_V_per_m2": -6.2, "asymmetry": 0.92, "Vzz_axis": "along c", "contact_hyperfine_field_T": null}}}, "structure": {"cell": {"a": 6.512, "c": 6.127}, "sites": [["Cr", "4a", 0, 0, 0], ["Sb", "4a", 0, 0, 0.4874], ["O", "8b", 0, 0.1917, 0.7415], ["O", "8b", 0, 0.1955, 0.2452]], "relaxed_in": "r²SCAN+U (U = 1 eV on Cr)", "starting_structure": "a calculated one from the Alexandria database"}, "ground_state": {"method": "r²SCAN+U", "program": "dft", "energy_above_hull_meV_per_atom": 0, "magnetic_order": "antiferromagnetic"}, "notes_on_the_results": {"notes": ["At Sb the calculation gives a contact hyperfine field of size 21.9 T.", "By Löwdin's projections, Sb's valence shell holds 1.00 s and 1.74 p electrons, of which the p orbital along the axis of Vzz holds 0.58 electrons, and the two across it 0.58 each on average. These counts move charge from anions to cations, so they compare only between sites with like neighbours, and to about 0.03 electron. In our tests an imbalance of under 0.2 electron followed the gradient poorly. In a few test crystals an s electron was worth about −19 mm/s of shift, and a p electron +1."]}, "run_times": {"this_property": ["r²SCAN single point (12 atoms, 4×4×4 k-mesh, spin-polarised): 13 s on 4 vCPUs (Intel Xeon).", "r²SCAN single point (12 atoms, 7×7×7 k-mesh, spin-polarised): 11 s on 16 vCPUs (Intel Xeon).", "r²SCAN single point with electric field gradients (12 atoms, 7×7×7 k-mesh, spin-polarised): 12 s on 16 vCPUs (Intel Xeon).", "r²SCAN single point (12 atoms, 7×7×7 k-mesh, spin-polarised): 24 s on 16 vCPUs (Intel Xeon).", "Together these used 13 vCPU-minutes."]}}